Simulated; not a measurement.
{"material": "MoSe₂ on PtSe₂", "family": "stacked monolayers of transition-metal dichalcogenides", "design": {"first": "PtSe2", "second": "MoSe2"}, "what": "The band offsets of one monolayer on another. The barrier for an electron is the second sheet's conduction edge less the first's, and for a hole the first's valence edge less the second's. Where a sheet's two faces are of different elements, the one named last faces the other sheet. A polar sheet's free structure may be given either way up. No sheet's stability was tested. Structures are Cartesian, in Å.", "method": "Each free sheet is relaxed in r²SCAN+rVV10 within its structure type, after a rough relaxation in PBEsol. Its band edges against the vacuum are HSE06's, with r²SCAN's shift by spin–orbit coupling. A slightly strained common cell, relaxed in r²SCAN+rVV10, adds the dipole that joining makes. It stands for a twisted or incommensurate stack, on which the spacing and binding depend. The sheets' mixing of states and screening of each other are left out, as are excitons, and an alloy is one ordered cell. All is in VASP, without spin polarisation.", "check_against_measurements": {"summary": "Five measured barriers for electrons, all between dichalcogenides of Mo, W or Pt, were missed by 0.07 eV on average, and the difference between two that share a sheet by 0.13 eV, against 0.29 for predicting no change. Three are differences of excitons' energies that neglect their binding, so are probably too small (Baranowski 2017, Catanzaro 2023, Zhao 2024), one is converted from a valence offset (Li 2021, with Goryca 2019's gaps), and the only one from tunnelling spectra was missed by 0.26 eV (Zhang 2025). No polar sheet, no sheet of Zr, Hf or Pd, and no gap or binding energy was checked.", "properties": {"barrier for electrons": {"bar": "missed, with only five measured junctions and four independent changes, where it asks for six of each (their error in a change was 0.13 eV, against 0.29 for predicting none)", "least_change_taken_as_resolved": "0.3 eV"}}, "failed": {"barrier for holes": "an error in a change of 1.12 eV, against a bar of 0.35 and 1.07 for predicting no change, mostly through three doubtful measurements among nine"}}, "caution": "Some of these results are doubtful; see the notes after them.", "first": {"name": "PtSe2", "formula": "PtSe2", "structure_type": "octahedra, like CdI₂", "edges_against_the_facing_vacuum_eV": {"r2SCAN": {"valence": -5.928, "conduction": -4.34}, "HSE06": {"valence": -6.099, "conduction": -4.167}, "HSE06_with_spin_orbit_shift": {"valence": -5.895, "conduction": -4.154}}, "edges_in_this_cell's_zone": ["Γ", "0.49 Å⁻¹ from Γ"], "gap_eV": 1.741, "least_direct_gap_eV": 2.075, "vacuum_rise_from_far_to_facing_side_eV": 0.0, "before_relaxing": {"symbols": ["Se", "Pt", "Se"], "cell": [[3.6608, 0.0, 0.0], [-1.8304, 3.170346, 0.0], [0.0, 0.0, 16.888908]], "positions": [[-0.0, 2.113564, 7.0], [0.0, 0.0, 8.444454], [1.8304, 1.056782, 9.888908]]}, "relaxed": {"symbols": ["Se", "Pt", "Se"], "cell": [[3.688999, 0.0, 0.0], [-1.844499, 3.194767, 0.0], [0.0, 0.0, 16.65252]], "positions": [[-0.0, 2.129845, 7.0], [-0.0, 0.0, 8.32626], [1.844499, 1.064922, 9.65252]]}}, "second": {"name": "MoSe2", "formula": "MoSe2", "structure_type": "trigonal prisms, like MoS₂", "edges_against_the_facing_vacuum_eV": {"r2SCAN": {"valence": -5.551, "conduction": -3.987}, "HSE06": {"valence": -5.744, "conduction": -3.84}, "HSE06_with_spin_orbit_shift": {"valence": -5.643, "conduction": -3.849}}, "edges_in_this_cell's_zone": ["K", "K"], "gap_eV": 1.795, "least_direct_gap_eV": 1.795, "vacuum_rise_from_far_to_facing_side_eV": 0.0, "before_relaxing": {"symbols": ["Se", "Mo", "Se"], "cell": [[3.3536, 0.0, 0.0], [-1.6768, 2.904303, 0.0], [0.0, 0.0, 17.349461]], "positions": [[-0.0, 1.936202, 7.0], [0.0, 0.0, 8.674731], [-0.0, 1.936202, 10.349461]]}, "relaxed": {"symbols": ["Se", "Mo", "Se"], "cell": [[3.307754, 0.0, 0.0], [-1.653877, 2.864599, 0.0], [0.0, 0.0, 17.318361]], "positions": [[-0.0, 1.909733, 7.0], [-0.0, 0.0, 8.65918], [-0.0, 1.909733, 10.318361]]}}, "alignment": "type II, with electrons in PtSe₂ and holes in MoSe₂, 1.55 eV apart", "barriers_from_first_into_second_eV": {"electron": 0.248, "hole": -0.194}, "stack": {"principal_strains": [[0.0084, 0.0084], [-0.0082, -0.0082]], "spacing_A": 3.498, "rigid_binding_meV_per_A2": 15.98, "rise_of_second_sheet_by_the_dipole_eV": -0.058, "before_relaxing": {"symbols": ["Se", "Pt", "Se", "Se", "Pt", "Se", "Se", "Pt", "Se", "Se", "Pt", "Se", "Se", "Pt", "Se", "Se", "Pt", "Se", "Se", "Pt", "Se", "Se", "Mo", "Se", "Se", "Mo", "Se", "Se", "Mo", "Se", "Se", "Mo", "Se", "Se", "Mo", "Se", "Se", "Mo", "Se", "Se", "Mo", "Se", "Se", "Mo", "Se", "Se", "Mo", "Se"], "cell": [[9.842056, 0.0, 0.0], [-4.921029, 8.52347, 0.0], [0.0, 0.0, 23.246881]], "positions": [[4.218024, 0.811759, 7.0], [6.327036, 1.217639, 8.32626], [4.921028, 2.841156, 9.65252], [3.51502, 4.464674, 7.0], [5.624032, 4.870554, 8.32626], [4.218024, 6.494072, 9.65252], [0.703004, 2.029397, 7.0], [2.812016, 2.435277, 8.32626], [1.406008, 4.058795, 9.65252], [2.812015, 8.11759, 7.0], [0.0, 0.0, 8.32626], [8.436048, 1.623518, 9.65252], [-1e-06, 5.682313, 7.0], [2.109012, 6.088193, 8.32626], [0.703004, 7.711711, 9.65252], [7.03004, 3.247036, 7.0], [-0.703004, 3.652916, 8.32626], [-2.109012, 5.276433, 9.65252], [-3.515021, 6.899952, 7.0], [-1.406008, 7.305832, 8.32626], [2.109012, 0.405879, 9.65252], [-1.330343, 4.905261, 16.246881], [-2.970686, 5.852313, 14.587701], [-1.330343, 4.905261, 12.92852], [1.950343, 4.905261, 16.246881], [0.31, 5.852313, 14.587701], [1.950343, 4.905261, 12.92852], [5.231028, 4.905261, 16.246881], [3.590685, 5.852313, 14.587701], [5.231028, 4.905261, 12.92852], [0.31, 2.064104, 16.246881], [-1.330343, 3.011157, 14.587701], [0.31, 2.064104, 12.92852], [3.590686, 2.064104, 16.246881], [1.950343, 3.011157, 14.587701], [3.590686, 2.064104, 12.92852], [6.871371, 2.064104, 16.246881], [5.231028, 3.011157, 14.587701], [6.871371, 2.064104, 12.92852], [-2.970686, 7.746418, 16.246881], [0.31, 0.17, 14.587701], [-2.970686, 7.746418, 12.92852], [0.31, 7.746418, 16.246881], [3.590685, 0.17, 14.587701], [0.31, 7.746418, 12.92852], [3.590685, 7.746418, 16.246881], [6.871371, 0.17, 14.587701], [3.590685, 7.746418, 12.92852]]}, "relaxed": {"symbols": ["Se", "Pt", "Se", "Se", "Pt", "Se", "Se", "Pt", "Se", "Se", "Pt", "Se", "Se", "Pt", "Se", "Se", "Pt", "Se", "Se", "Pt", "Se", "Se", "Mo", "Se", "Se", "Mo", "Se", "Se", "Mo", "Se", "Se", "Mo", "Se", "Se", "Mo", "Se", "Se", "Mo", "Se", "Se", "Mo", "Se", "Se", "Mo", "Se", "Se", "Mo", "Se"], "cell": [[9.842056, 0.0, 0.0], [-4.921029, 8.52347, 0.0], [0.0, 0.0, 23.462178]], "positions": [[4.21725, 0.812059, 7.001399], [6.326993, 1.218477, 8.313484], [4.921807, 2.842814, 9.628565], [3.514373, 4.463903, 7.0], [5.622374, 4.870321, 8.311933], [4.219105, 6.489753, 9.62575], [0.702123, 2.028812, 7.002592], [2.811396, 2.434532, 8.313827], [1.403296, 4.054806, 9.622757], [2.811558, 8.117489, 7.002097], [-0.001048, -0.000219, 8.315047], [8.434507, 1.622092, 9.626794], [-0.001114, 5.681779, 7.002972], [2.10907, 6.087377, 8.312856], [0.705999, 7.711358, 9.616235], [7.028981, 3.246489, 7.000672], [-0.704022, 3.651629, 8.314775], [-2.116359, 5.277711, 9.621269], [-3.516395, 6.900061, 7.001407], [-1.407979, 7.306018, 8.313376], [2.109299, 0.410632, 9.624588], [-1.329313, 4.904566, 16.461291], [-2.969769, 5.850466, 14.791513], [-1.324745, 4.903087, 13.126023], [1.952321, 4.905692, 16.461027], [0.311331, 5.852338, 14.795376], [1.95458, 4.910847, 13.123963], [5.232147, 4.905165, 16.459815], [3.592932, 5.85426, 14.790981], [5.233, 4.904326, 13.115859], [0.311199, 2.064106, 16.4597], [-1.32961, 3.00936, 14.790581], [0.312577, 2.0652, 13.116894], [3.591157, 2.064906, 16.460112], [1.950506, 3.01223, 14.790117], [3.58959, 2.063928, 13.118012], [6.871994, 2.064569, 16.460023], [5.230304, 3.011157, 14.789582], [6.869168, 2.064936, 13.117685], [-2.970464, 7.746212, 16.460529], [0.310416, 0.170374, 14.789367], [-2.969775, 7.741084, 13.121564], [0.310612, 7.747325, 16.462178], [3.58839, 0.170579, 14.793194], [0.306968, 7.747288, 13.131813], [3.592046, 7.747359, 16.460266], [6.87129, 0.171356, 14.792267], [3.589464, 7.749195, 13.119508]]}}, "notes_on_the_results": {"warnings": ["One barrier is too near zero for this method to settle the type of alignment."]}, "run_times": ["r²SCAN+rVV10 relaxation of a free sheet in VASP, on 9×9 k-points (3 atoms): 258 s on 16 vCPUs (Intel Xeon).", "r²SCAN and HSE06 bands of a free sheet in VASP, on 12×12 k-points (3 atoms): 101 s on 16 vCPUs (AMD EPYC).", "r²SCAN bands of a free sheet with spin–orbit coupling in VASP, on 24×24 k-points (3 atoms): 111 s on 16 vCPUs (AMD EPYC).", "r²SCAN+rVV10 relaxation of a free sheet in VASP, on 10×10 k-points (3 atoms): 293 s on 16 vCPUs (Intel Xeon).", "r²SCAN and HSE06 bands of a free sheet in VASP, on 18×18 k-points (3 atoms): 258 s on 16 vCPUs (Intel Xeon).", "r²SCAN bands of a free sheet with spin–orbit coupling in VASP, on 36×36 k-points (3 atoms): 449 s on 16 vCPUs (Intel Xeon).", "r²SCAN+rVV10 search for the stack's spacing in VASP, on 3×3 k-points (48 atoms): 1,413 s on 16 vCPUs (AMD EPYC).", "r²SCAN+rVV10 relaxation of the stack in VASP, on 3×3 k-points (48 atoms): 2,370 s on 16 vCPUs (AMD EPYC).", "r²SCAN+rVV10 energy and dipole of the stack in VASP, on 3×3 k-points (48 atoms): 1,271 s on 16 vCPUs (AMD EPYC).", "r²SCAN+rVV10 energy and dipole of the stack's lower sheet in VASP, on 3×3 k-points (21 atoms): 434 s on 16 vCPUs (AMD EPYC).", "r²SCAN+rVV10 energy and dipole of the stack's upper sheet in VASP, on 3×3 k-points (27 atoms): 689 s on 16 vCPUs (AMD EPYC)."]}